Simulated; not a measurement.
{"material": "amorphous Ge₂₈Ga₁₇Se₅₅", "nominal_atomic_percent": {"Ga": 17.0, "Ge": 28.0, "Se": 55.0}, "how_its_cells_were_made": "A learned potential (a NEP) cooled 6 melts of about 100 atoms (starting temperature 1200 K) at 0.7 K/ps, under 0.3 GPa, and another, PET-MAD, annealed them. VASP, in r²SCAN+rVV10 without spin, then relaxed each glass's atoms and volume at 0 K. The melts were cooled under a load, which was chosen to bring six trial glasses near their measured densities. So fast a quench leaves more disorder than a real glass has, and the composition may really crystallise or unmix.", "cell": "Number 6 of 6. One cell's values scatter about the glass's.", "atoms_in_the_cell": {"Ga": 18, "Ge": 29, "Se": 57}, "structure": {"method": "A learned potential's quench, last relaxed in r²SCAN+rVV10 by our DFT code.", "cubic_cell_side_angstrom": 14.073, "positions_angstrom": {"Ga": [[5.5, 4.55, 3.92], [11.35, 7.91, 3.77], [2.92, 7.62, 12.32], [3.32, 9.57, 4.29], [1.38, 5.98, 10.15], [2.96, 6.15, 6.1], [0.87, 11.84, 10.59], [10.69, 11.87, 12.98], [5.85, 0.86, 3.69], [9.83, 4.29, 13.71], [8.94, 5.61, 2.31], [5.17, 9.26, 0.72], [4.47, 13.38, 9.38], [12.64, 4.73, 11.69], [11.54, 9.65, 9.77], [9.46, 0.74, 12.26], [6.98, 12.94, 0.89], [9.29, 3.49, 10.01]], "Ge": [[0.46, 3.09, 0.44], [11.53, 7.62, 0.45], [13.47, 6.59, 13.1], [1.2, 1.12, 3.76], [6.49, 7.85, 8.19], [8.2, 10.29, 10.68], [2.2, 10.85, 7.26], [8.98, 2.01, 3.61], [12.71, 2.57, 12.92], [2.74, 1.69, 10.65], [12.38, 0.64, 5.79], [0.87, 8.73, 7.12], [14.02, 12.85, 13.96], [0.01, 11.5, 4.57], [6.25, 5.41, 9.0], [0.47, 5.48, 3.74], [9.91, 1.01, 7.58], [13.29, 0.34, 12.17], [12.59, 3.79, 7.61], [4.91, 2.27, 7.24], [2.66, 6.05, 1.97], [6.4, 7.44, 11.83], [1.54, 0.05, 1.43], [1.31, 5.34, 14.04], [12.56, 7.9, 6.89], [7.23, 1.1, 7.84], [3.4, 12.49, 1.91], [6.63, 11.03, 3.78], [9.13, 9.4, 6.58]], "Se": [[7.54, 11.08, 5.96], [9.63, 10.74, 8.59], [4.87, 11.66, 0.16], [11.27, 13.46, 11.21], [1.58, 4.36, 5.62], [8.0, 4.3, 4.23], [2.46, 7.24, 8.31], [8.53, 7.2, 6.83], [8.11, 7.86, 10.21], [8.29, 11.52, 2.25], [11.28, 2.27, 9.24], [2.85, 5.18, 12.1], [11.26, 13.12, 7.04], [6.29, 5.11, 11.44], [8.35, 12.76, 12.96], [1.04, 11.08, 12.84], [3.08, 0.87, 8.13], [2.99, 11.28, 9.47], [10.45, 9.68, 11.96], [11.38, 9.7, 5.63], [1.89, 10.79, 2.72], [4.33, 0.09, 11.58], [4.3, 2.47, 4.62], [13.05, 8.39, 2.22], [14.04, 1.86, 6.85], [7.86, 1.89, 11.02], [6.55, 12.87, 8.44], [7.7, 0.53, 5.16], [9.11, 7.89, 2.97], [13.92, 2.98, 2.77], [0.55, 0.17, 10.23], [13.13, 13.74, 3.7], [0.62, 7.95, 11.39], [4.69, 4.83, 1.67], [8.12, 4.2, 8.06], [11.3, 5.17, 1.38], [4.58, 8.7, 11.02], [10.72, 2.39, 5.55], [4.76, 12.71, 3.97], [1.59, 7.96, 4.86], [11.69, 7.36, 9.0], [12.09, 6.16, 5.34], [7.72, 4.76, 0.45], [11.97, 12.1, 0.87], [0.01, 4.08, 9.79], [10.24, 5.2, 11.48], [4.25, 10.16, 6.38], [10.62, 1.96, 14.03], [4.2, 4.18, 8.56], [5.46, 8.98, 3.17], [2.36, 1.73, 14.04], [2.97, 8.28, 0.56], [6.39, 1.11, 1.38], [1.31, 12.75, 6.21], [13.4, 10.87, 9.02], [5.22, 6.33, 5.52], [7.17, 8.38, 13.87]]}}, "density": {"method": "The volume that VASP's r²SCAN+rVV10 gave after the learned potential's quench.", "known_error": "It was about 4% under the measured density in 32 chalcogenide glasses and films.", "g_per_cm3": 4.68}, "thermal_conductivity": {"method": "Calculated by the harmonic theory of Allen and Feldman, in r²SCAN+rVV10 without spin, by our plane-wave PAW DFT code. That relaxed the cell's atoms again at its volume, to 0.003 eV/Å, and found its force constants by perturbation theory, at 420 eV and Γ. They were interpolated to 4×4×4 wavevectors, with the long-ranged forces of the Born charges. A mode's diffusivity sums its couplings to the others by the heat flux, and we gave that sum's delta function a Gaussian's standard deviation of 0.44 meV, which is four spacings of the lower half of the modes. The modes have Bose–Einstein statistics, and the structure is frozen at every temperature. Anharmonicity, the long free paths of sound waves, any electrons' heat and a film's interfaces are left out.", "known_error": "It usually reads low, and it failed its check on changes. For about 35 chalcogenide glasses and films at room temperature, it gave a median of about 0.75 of the measured value, and 0.6 to 1.15 for eight in ten. Most bulk selenides read about 0.7, as did Ge₂Sb₂Te₅, the best-measured film, while one laboratory's films and two Te-rich glasses mostly read high. It followed the changes among bulk Ge–Ga–Se glasses, but among like tellurides it did worse than assuming none. Other temperatures are unchecked, and many such glasses soften or crystallise below 600 K.", "at_300_k_w_per_m_k": 0.206, "along_x_y_and_z_at_300_k_w_per_m_k": [0.212, 0.196, 0.209], "by_temperature_w_per_m_k": {"100 K": 0.178, "150 K": 0.193, "200 K": 0.2, "250 K": 0.204, "300 K": 0.206, "400 K": 0.208, "500 K": 0.209, "600 K": 0.209}}, "dielectric_response": {"method": "Perturbation theory in r²SCAN+rVV10 by our DFT code, on one shifted k-point, with the ions' part from the harmonic modes at Γ. One soft mode can dominate that part in a cell.", "known_error": "These weren't checked against measurements, and defect levels in a quenched cell's gap can inflate them. In 99 chalcogenide cells the electronic constant was a median 6% above that of a method in VASP, and the static one 9%. In this cell, the program warned that the k-points may be too few for this response.", "electronic_dielectric_constant": 8.63, "static_dielectric_constant": 15.6, "mean_born_charges_e": {"Ga": 2.49, "Ge": 1.9, "Se": -1.75}}, "run_times": ["r²SCAN+rVV10 relaxation, perturbation theory with a field and Allen–Feldman sums in our DFT code (104 atoms): 3,476 s on 16 vCPUs (AMD EPYC)."]}